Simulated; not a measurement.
{"material": "amorphous Nd₂O₃ on 3C-SiC", "family": "amorphous insulators on silicon, germanium and other cubic channels", "design": {"channel": "3C-SiC", "host": "Nd", "guest": null, "share": 0.4, "nitrogen": 0}, "what": "one periodic stack of partly crystallised Nd₂O₃ and 3C-SiC(001), with two interfaces", "formula": "Nd30C60O65Si70", "method": "A stack is periodic, with two abrupt interfaces on 3C-SiC(001), and has no native oxide, interlayer, hydrogen or fixed charge. Both of the channel's faces end in Si. The insulator has just enough extra anions to take the electrons of the faces' cut bonds. The insulator was melted and quenched between the faces by the learned potential PET-MAD, with every mass set to 25 u, under restraints that keep the channel whole, its back bonds free of anions, the anions apart and the film unpolarised. Then r²SCAN relaxed it for up to about eight steps at one k-point, with the channel's inner planes held, and lined up the two sides by the potentials at their atoms. The insulator's edges are medians over 6 cells of the glass alone, which PET-MAD quenched and r²SCAN relaxed. They are from PBE0 with 1/ε∞ of exact exchange, in one snapshot of PET-MAD's zero-point and 300 K vibrations. The channel's edges are HSE06's at r²SCAN's lattice, with the valence edge raised as spin–orbit coupling raises r²SCAN's. The code is our DFT code, but for the channel's lattice and spin–orbit shift and the glass's ε∞, which are VASP's.", "check_against_measurements": {"summary": "This method failed its check, against internal photoemission from one group on 12 channels and photoemission from seven groups on silicon. Between channels, a change in the insulator's conduction edge over the channel's valence edge was 0.68 eV off (root mean square), where 0.5 was allowed and predicting no change gives 0.70. A change of insulator was 0.69 eV off for electrons, against 0.64, and 0.87 for holes, against 0.92. Without silica, both were about twice as far off as predicting no change. Against internal photoemission, the conduction edges of insulators other than silica lay 0.5 eV too low on silicon, on average, and 0.5 eV too high on germanium. Barriers for holes were 0.7 eV too high on average, and Al₂O₃'s and HfO₂'s on silicon 0.9 to 2.3 eV too high. Nine of the alloy channels weren't compared, SiGe among them. The channel's gap, which the barrier for electrons subtracts, is unchecked, as are the density, the permittivity and the bonds.", "properties": {}}, "known_limit": "Where our DFT code holds a lanthanide's 4f shell in the core, it uses pslibrary's PAW files with an added f projector. That projector was set by agreement with VASP, so a repeat in VASP isn't wholly independent.", "caveats": ["The potential feels no long-range field, and it sets where the ions near the interface end up, and so the interface's dipole. Melting eight pairs again in r²SCAN moved their mean barriers by up to 0.7 eV, and the standard errors leave that out.", "A stack has a gap if r²SCAN gives it over 0.3 eV at its one k-point. The others are averaged in, and the mean is unsound if they are the majority.", "The learned potential treated Nd as La. DFT has Nd with its 4f shell in the core, so the edges leave out any 4f levels.", "By our own rule, a cell is partly crystallised if its cations' strongest Bragg peak is over half a perfect crystal's. Glassy ones have 0.15 to 0.4 of it, and some lie between.", "The hybrid's gaps of these glasses can miss those of real films by about 2 eV either way. Silica's is 9.9 eV against a measured 8.9 (Afanas'ev and Stesmans, 2000)."], "caution": "Some of these results are doubtful; see the notes after them.", "this_stack": {"electron_barrier_ev": 2.618, "hole_barrier_ev": 0.114, "r2scan_gap_at_one_k_point_ev": 1.785}, "mean_of_all_stacks": {"electron_barrier_ev": 2.502, "hole_barrier_ev": 0.229, "percent_with_a_gap": 100.0}, "partly_crystallised": true, "strongest_bragg_peak_of_the_cations": 0.66, "mean_atom_of_the_channel_faces": {"bonds_to_insulator_anions": 2.0, "bonds_to_insulator_cations": 0.0, "bonds_along_the_face": 0.0, "share_with_under_four_bonds": 0.0}, "largest_force_left_ev_angstrom": 0.076, "quench_ps": 13.8, "structure_from_learned_potential": {"lattice_angstrom": [[8.708, 4.354, 0.0], [-4.354, 8.708, 0.0], [0.0, 0.0, 31.519]], "sites_fractional": [["Si", 0.0309, 0.0044, 0.4206], ["Si", 0.3135, 0.1048, 0.4095], ["Si", 0.2364, 0.4073, 0.4191], ["Si", 0.5215, 0.5075, 0.4091], ["Si", 0.3851, 0.7947, 0.4107], ["Si", 0.6674, 0.8939, 0.4212], ["Si", 0.5914, 0.1963, 0.4093], ["Si", 0.8759, 0.2912, 0.4183], ["Si", 0.8045, 0.6004, 0.4138], ["Si", 0.0984, 0.6994, 0.4133], ["C", 0.2556, 0.2572, 0.3804], ["C", 0.3488, 0.9493, 0.3777], ["C", 0.4505, 0.6513, 0.3777], ["C", 0.554, 0.3506, 0.3771], ["C", 0.6447, 0.0417, 0.3807], ["C", 0.7478, 0.7547, 0.3832], ["C", 0.8526, 0.4462, 0.3818], ["C", 0.9511, 0.1462, 0.3851], ["C", 0.0512, 0.8536, 0.382], ["C", 0.1554, 0.5459, 0.383], ["Si", 0.0996, 0.2025, 0.3469], ["Si", 0.1977, 0.9005, 0.3444], ["Si", 0.3002, 0.5984, 0.3446], ["Si", 0.4018, 0.3023, 0.3437], ["Si", 0.4999, 0.9975, 0.3439], ["Si", 0.6024, 0.703, 0.3449], ["Si", 0.7045, 0.3998, 0.3442], ["Si", 0.8007, 0.0951, 0.3471], ["Si", 0.898, 0.8041, 0.3469], ["Si", 0.0031, 0.4965, 0.3466], ["C", 0.15, 0.05, 0.3108], ["C", 0.45, 0.15, 0.3108], ["C", 0.35, 0.45, 0.3108], ["C", 0.65, 0.55, 0.3108], ["C", 0.55, 0.85, 0.3108], ["C", 0.85, 0.95, 0.3108], ["C", 0.75, 0.25, 0.3108], ["C", 0.05, 0.35, 0.3108], ["C", 0.95, 0.65, 0.3108], ["C", 0.25, 0.75, 0.3108], ["Si", 0.0, 0.0, 0.2763], ["Si", 0.3, 0.1, 0.2763], ["Si", 0.2, 0.4, 0.2763], ["Si", 0.5, 0.5, 0.2763], ["Si", 0.4, 0.8, 0.2763], ["Si", 0.7, 0.9, 0.2763], ["Si", 0.6, 0.2, 0.2763], ["Si", 0.9, 0.3, 0.2763], ["Si", 0.8, 0.6, 0.2763], ["Si", 0.1, 0.7, 0.2763], ["C", 0.25, 0.25, 0.2417], ["C", 0.35, 0.95, 0.2417], ["C", 0.45, 0.65, 0.2417], ["C", 0.55, 0.35, 0.2417], ["C", 0.65, 0.05, 0.2417], ["C", 0.75, 0.75, 0.2417], ["C", 0.85, 0.45, 0.2417], ["C", 0.95, 0.15, 0.2417], ["C", 0.05, 0.85, 0.2417], ["C", 0.15, 0.55, 0.2417], ["Si", 0.1, 0.2, 0.2072], ["Si", 0.2, 0.9, 0.2072], ["Si", 0.3, 0.6, 0.2072], ["Si", 0.4, 0.3, 0.2072], ["Si", 0.5, 1.0, 0.2072], ["Si", 0.6, 0.7, 0.2072], ["Si", 0.7, 0.4, 0.2072], ["Si", 0.8, 0.1, 0.2072], ["Si", 0.9, 0.8, 0.2072], ["Si", 1.0, 0.5, 0.2072], ["C", 0.15, 0.05, 0.1727], ["C", 0.45, 0.15, 0.1727], ["C", 0.35, 0.45, 0.1727], ["C", 0.65, 0.55, 0.1727], ["C", 0.55, 0.85, 0.1727], ["C", 0.85, 0.95, 0.1727], ["C", 0.75, 0.25, 0.1727], ["C", 0.05, 0.35, 0.1727], ["C", 0.95, 0.65, 0.1727], ["C", 0.25, 0.75, 0.1727], ["Si", 0.0, 0.0, 0.1381], ["Si", 0.3, 0.1, 0.1381], ["Si", 0.2, 0.4, 0.1381], ["Si", 0.5, 0.5, 0.1381], ["Si", 0.4, 0.8, 0.1381], ["Si", 0.7, 0.9, 0.1381], ["Si", 0.6, 0.2, 0.1381], ["Si", 0.9, 0.3, 0.1381], ["Si", 0.8, 0.6, 0.1381], ["Si", 0.1, 0.7, 0.1381], ["C", 0.25, 0.25, 0.1036], ["C", 0.35, 0.95, 0.1036], ["C", 0.45, 0.65, 0.1036], ["C", 0.55, 0.35, 0.1036], ["C", 0.65, 0.05, 0.1036], ["C", 0.75, 0.75, 0.1036], ["C", 0.85, 0.45, 0.1036], ["C", 0.95, 0.15, 0.1036], ["C", 0.05, 0.85, 0.1036], ["C", 0.15, 0.55, 0.1036], ["Si", 0.1002, 0.201, 0.0699], ["Si", 0.2026, 0.9042, 0.0684], ["Si", 0.2987, 0.6055, 0.0711], ["Si", 0.3991, 0.2996, 0.0696], ["Si", 0.4997, 0.0, 0.0657], ["Si", 0.6002, 0.7015, 0.0693], ["Si", 0.7011, 0.3951, 0.0712], ["Si", 0.7959, 0.0961, 0.068], ["Si", 0.8982, 0.8004, 0.0693], ["Si", 0.9998, 0.5003, 0.0713], ["C", 0.1516, 0.0564, 0.0325], ["C", 0.4477, 0.155, 0.0301], ["C", 0.346, 0.4567, 0.0382], ["C", 0.6533, 0.5438, 0.0381], ["C", 0.5499, 0.8458, 0.0295], ["C", 0.8442, 0.9446, 0.031], ["C", 0.7466, 0.2489, 0.0343], ["C", 0.047, 0.3528, 0.0363], ["C", 0.9523, 0.6479, 0.0362], ["C", 0.2516, 0.7522, 0.034], ["Si", 0.9985, 0.0019, 0.0018], ["Si", 0.2878, 0.1341, 0.9953], ["Si", 0.1929, 0.4227, 0.0055], ["Si", 0.4999, 0.4993, 0.0073], ["Si", 0.4003, 0.7774, 0.9959], ["Si", 0.7057, 0.8646, 0.992], ["Si", 0.5963, 0.2232, 0.9962], ["Si", 0.9006, 0.2922, 0.0032], ["Si", 0.8055, 0.5801, 0.0055], ["Si", 0.0982, 0.7066, 0.0029], ["Nd", 0.0017, 0.8135, 0.7127], ["O", 0.451, 0.1547, 0.4376], ["Nd", 0.5439, 0.735, 0.8989], ["O", 0.3302, 0.0997, 0.5428], ["Nd", 0.4128, 0.3146, 0.5091], ["O", 0.1425, 0.5608, 0.9768], ["Nd", 0.2858, 0.557, 0.7236], ["O", 0.2479, 0.1045, 0.8643], ["O", 0.1533, 0.3905, 0.8673], ["O", 0.4836, 0.5221, 0.5342], ["O", 0.3457, 0.8117, 0.8565], ["O", 0.9855, 0.3059, 0.6637], ["Nd", 0.3403, 0.8833, 0.6699], ["O", 0.747, 0.6038, 0.8765], ["Nd", 0.0601, 0.1952, 0.8232], ["O", 0.1867, 0.059, 0.4398], ["O", 0.6581, 0.5513, 0.4371], ["O", 0.4555, 0.5699, 0.7844], ["Nd", 0.8427, 0.7741, 0.5242], ["O", 0.1227, 0.4086, 0.7594], ["Nd", 0.3744, 0.5764, 0.5932], ["Nd", 0.7345, 0.071, 0.7342], ["O", 0.2432, 0.7511, 0.4392], ["Nd", 0.2505, 0.5989, 0.8297], ["O", 0.9518, 0.1502, 0.976], ["O", 0.9449, 0.3042, 0.4637], ["Nd", 0.2225, 0.2165, 0.603], ["Nd", 0.4138, 0.0142, 0.8138], ["O", 0.9331, 0.1835, 0.7574], ["O", 0.6881, 0.2047, 0.6229], ["O", 0.4598, 0.8204, 0.6086], ["Nd", 0.6876, 0.741, 0.6392], ["O", 0.9572, 0.9958, 0.8639], ["O", 0.2328, 0.1033, 0.7757], ["O", 0.9075, 0.3083, 0.5594], ["O", 0.666, 0.3055, 0.7287], ["Nd", 0.354, 0.2847, 0.8994], ["O", 0.6461, 0.1645, 0.9525], ["O", 0.7224, 0.2394, 0.4379], ["O", 0.3992, 0.0987, 0.6473], ["O", 0.7621, 0.7074, 0.9761], ["O", 0.1108, 0.9998, 0.6727], ["O", 0.7557, 0.9497, 0.5731], ["Nd", 0.6286, 0.4345, 0.8308], ["Nd", 0.1772, 0.911, 0.9005], ["O", 0.0456, 0.0469, 0.5612], ["O", 0.8005, 0.9369, 0.6743], ["O", 0.6482, 0.8922, 0.8508], ["O", 0.4649, 0.6289, 0.9778], ["O", 0.1906, 0.3709, 0.4665], ["Nd", 0.0311, 0.4732, 0.5152], ["O", 0.5321, 0.9517, 0.7517], ["Nd", 0.5401, 0.0583, 0.5822], ["Nd", 0.897, 0.0934, 0.6231], ["O", 0.2926, 0.3702, 0.6751], ["O", 0.0583, 0.6865, 0.8716], ["O", 0.1561, 0.7168, 0.763], ["O", 0.0501, 0.8527, 0.9762], ["O", 0.985, 0.9619, 0.4682], ["O", 0.0743, 0.7227, 0.5299], ["O", 0.5345, 0.2048, 0.8527], ["Nd", 0.879, 0.4234, 0.7372], ["O", 0.1737, 0.6791, 0.6649], ["O", 0.4443, 0.5088, 0.8753], ["Nd", 0.6152, 0.7231, 0.7542], ["O", 0.8558, 0.4392, 0.977], ["O", 0.8105, 0.5534, 0.5126], ["O", 0.4858, 0.7046, 0.6955], ["O", 0.3018, 0.0766, 0.9486], ["O", 0.843, 0.3079, 0.8612], ["O", 0.1695, 0.4454, 0.5797], ["Nd", 0.0103, 0.5239, 0.6323], ["O", 0.3921, 0.4601, 0.4377], ["O", 0.8374, 0.6366, 0.5948], ["O", 0.3547, 0.8267, 0.95], ["Nd", 0.6974, 0.4286, 0.566], ["O", 0.6238, 0.2179, 0.5272], ["O", 0.5332, 0.3706, 0.9773], ["Nd", 0.867, 0.7844, 0.8326], ["Nd", 0.1812, 0.9305, 0.5164], ["O", 0.7787, 0.5677, 0.7877], ["O", 0.7339, 0.9316, 0.4657], ["Nd", 0.8406, 0.1344, 0.5109], ["O", 0.6731, 0.9111, 0.9445], ["O", 0.9536, 0.6485, 0.4394], ["O", 0.2389, 0.2944, 0.9763], ["O", 0.8615, 0.623, 0.6897], ["O", 0.4225, 0.3171, 0.5895], ["O", 0.8312, 0.8655, 0.7646], ["Nd", 0.7326, 0.0906, 0.8881], ["Nd", 0.1541, 0.2033, 0.7146], ["O", 0.514, 0.8395, 0.4398], ["Nd", 0.9482, 0.4855, 0.8971], ["Nd", 0.5294, 0.3168, 0.6645], ["O", 0.5813, 0.5238, 0.6275]]}, "structure_after_r2scan": {"lattice_angstrom": [[8.708, 4.354, 0.0], [-4.354, 8.708, 0.0], [0.0, 0.0, 31.519]], "sites_fractional": [["Si", 0.0292, 0.0076, 0.4219], ["Si", 0.3136, 0.1041, 0.4099], ["Si", 0.2343, 0.4086, 0.4203], ["Si", 0.5197, 0.506, 0.4093], ["Si", 0.3855, 0.7947, 0.4107], ["Si", 0.6697, 0.8905, 0.4209], ["Si", 0.591, 0.1958, 0.4096], ["Si", 0.8777, 0.2918, 0.4184], ["Si", 0.8043, 0.5997, 0.4139], ["Si", 0.0987, 0.6994, 0.4135], ["C", 0.2548, 0.2573, 0.3808], ["C", 0.3491, 0.9495, 0.3775], ["C", 0.45, 0.6504, 0.3776], ["C", 0.5539, 0.3498, 0.3769], ["C", 0.6452, 0.0413, 0.3807], ["C", 0.7479, 0.7531, 0.3825], ["C", 0.8523, 0.4457, 0.3815], ["C", 0.9515, 0.147, 0.3848], ["C", 0.0502, 0.8548, 0.3825], ["C", 0.1552, 0.5461, 0.3826], ["Si", 0.0997, 0.2025, 0.3475], ["Si", 0.1972, 0.9011, 0.3451], ["Si", 0.2999, 0.5981, 0.3451], ["Si", 0.4011, 0.3025, 0.3443], ["Si", 0.5003, 0.9972, 0.3444], ["Si", 0.602, 0.7025, 0.3453], ["Si", 0.7044, 0.3995, 0.3446], ["Si", 0.8009, 0.0954, 0.3476], ["Si", 0.8982, 0.804, 0.3475], ["Si", 0.0029, 0.4965, 0.3471], ["C", 0.15, 0.05, 0.3108], ["C", 0.45, 0.15, 0.3108], ["C", 0.35, 0.45, 0.3108], ["C", 0.65, 0.55, 0.3108], ["C", 0.55, 0.85, 0.3108], ["C", 0.85, 0.95, 0.3108], ["C", 0.75, 0.25, 0.3108], ["C", 0.05, 0.35, 0.3108], ["C", 0.95, 0.65, 0.3108], ["C", 0.25, 0.75, 0.3108], ["Si", 0.0, 0.0, 0.2763], ["Si", 0.3, 0.1, 0.2763], ["Si", 0.2, 0.4, 0.2763], ["Si", 0.5, 0.5, 0.2763], ["Si", 0.4, 0.8, 0.2763], ["Si", 0.7, 0.9, 0.2763], ["Si", 0.6, 0.2, 0.2763], ["Si", 0.9, 0.3, 0.2763], ["Si", 0.8, 0.6, 0.2763], ["Si", 0.1, 0.7, 0.2763], ["C", 0.25, 0.25, 0.2417], ["C", 0.35, 0.95, 0.2417], ["C", 0.45, 0.65, 0.2417], ["C", 0.55, 0.35, 0.2417], ["C", 0.65, 0.05, 0.2417], ["C", 0.75, 0.75, 0.2417], ["C", 0.85, 0.45, 0.2417], ["C", 0.95, 0.15, 0.2417], ["C", 0.05, 0.85, 0.2417], ["C", 0.15, 0.55, 0.2417], ["Si", 0.1, 0.2, 0.2072], ["Si", 0.2, 0.9, 0.2072], ["Si", 0.3, 0.6, 0.2072], ["Si", 0.4, 0.3, 0.2072], ["Si", 0.5, 1.0, 0.2072], ["Si", 0.6, 0.7, 0.2072], ["Si", 0.7, 0.4, 0.2072], ["Si", 0.8, 0.1, 0.2072], ["Si", 0.9, 0.8, 0.2072], ["Si", 1.0, 0.5, 0.2072], ["C", 0.15, 0.05, 0.1727], ["C", 0.45, 0.15, 0.1727], ["C", 0.35, 0.45, 0.1727], ["C", 0.65, 0.55, 0.1727], ["C", 0.55, 0.85, 0.1727], ["C", 0.85, 0.95, 0.1727], ["C", 0.75, 0.25, 0.1727], ["C", 0.05, 0.35, 0.1727], ["C", 0.95, 0.65, 0.1727], ["C", 0.25, 0.75, 0.1727], ["Si", 0.0, 0.0, 0.1381], ["Si", 0.3, 0.1, 0.1381], ["Si", 0.2, 0.4, 0.1381], ["Si", 0.5, 0.5, 0.1381], ["Si", 0.4, 0.8, 0.1381], ["Si", 0.7, 0.9, 0.1381], ["Si", 0.6, 0.2, 0.1381], ["Si", 0.9, 0.3, 0.1381], ["Si", 0.8, 0.6, 0.1381], ["Si", 0.1, 0.7, 0.1381], ["C", 0.25, 0.25, 0.1036], ["C", 0.35, 0.95, 0.1036], ["C", 0.45, 0.65, 0.1036], ["C", 0.55, 0.35, 0.1036], ["C", 0.65, 0.05, 0.1036], ["C", 0.75, 0.75, 0.1036], ["C", 0.85, 0.45, 0.1036], ["C", 0.95, 0.15, 0.1036], ["C", 0.05, 0.85, 0.1036], ["C", 0.15, 0.55, 0.1036], ["Si", 0.1003, 0.2012, 0.0693], ["Si", 0.2026, 0.9041, 0.0681], ["Si", 0.299, 0.6048, 0.0706], ["Si", 0.3994, 0.2996, 0.0687], ["Si", 0.4993, 0.9996, 0.0651], ["Si", 0.5997, 0.7011, 0.0684], ["Si", 0.7012, 0.3963, 0.0708], ["Si", 0.796, 0.0968, 0.0676], ["Si", 0.8974, 0.8008, 0.0685], ["Si", 0.9998, 0.5005, 0.0707], ["C", 0.152, 0.0561, 0.0324], ["C", 0.4484, 0.1546, 0.0295], ["C", 0.3472, 0.4567, 0.0373], ["C", 0.6534, 0.5439, 0.0372], ["C", 0.5471, 0.845, 0.0291], ["C", 0.8423, 0.9454, 0.0304], ["C", 0.7481, 0.2511, 0.0347], ["C", 0.0475, 0.3533, 0.0358], ["C", 0.9518, 0.648, 0.0358], ["C", 0.2503, 0.7515, 0.0341], ["Si", 0.9978, 0.0026, 0.0016], ["Si", 0.2885, 0.1325, 0.994], ["Si", 0.1933, 0.4225, 0.0046], ["Si", 0.501, 0.4983, 0.0055], ["Si", 0.3963, 0.7765, 0.995], ["Si", 0.6993, 0.865, 0.9904], ["Si", 0.6006, 0.2222, 0.996], ["Si", 0.9004, 0.2932, 0.0023], ["Si", 0.8056, 0.5821, 0.0043], ["Si", 0.0979, 0.7064, 0.0023], ["Nd", 0.9981, 0.8015, 0.7156], ["O", 0.4507, 0.1552, 0.4375], ["Nd", 0.5196, 0.7347, 0.8981], ["O", 0.3251, 0.1007, 0.5413], ["Nd", 0.4, 0.3178, 0.5122], ["O", 0.1424, 0.561, 0.9764], ["Nd", 0.2773, 0.5515, 0.7232], ["O", 0.2181, 0.1001, 0.8662], ["O", 0.1256, 0.3888, 0.865], ["O", 0.4803, 0.5241, 0.5351], ["O", 0.3256, 0.8134, 0.8563], ["O", 0.004, 0.2824, 0.6521], ["Nd", 0.3362, 0.8778, 0.6692], ["O", 0.7213, 0.6028, 0.8769], ["Nd", 0.0353, 0.1886, 0.8252], ["O", 0.1873, 0.0567, 0.4396], ["O", 0.657, 0.5514, 0.4358], ["O", 0.4322, 0.5649, 0.7862], ["Nd", 0.8372, 0.7706, 0.5274], ["O", 0.0937, 0.4218, 0.7504], ["Nd", 0.3718, 0.5702, 0.5944], ["Nd", 0.731, 0.06, 0.7338], ["O", 0.2439, 0.7508, 0.4382], ["Nd", 0.2295, 0.6039, 0.8297], ["O", 0.9547, 0.1511, 0.9764], ["O", 0.9445, 0.3067, 0.4637], ["Nd", 0.211, 0.2179, 0.605], ["Nd", 0.3926, 0.0236, 0.8157], ["O", 0.9221, 0.184, 0.7582], ["O", 0.6761, 0.2068, 0.6179], ["O", 0.4647, 0.8115, 0.61], ["Nd", 0.6793, 0.7229, 0.6448], ["O", 0.9294, 0.9956, 0.8646], ["O", 0.222, 0.1294, 0.7802], ["O", 0.8949, 0.3054, 0.5562], ["O", 0.6645, 0.288, 0.7215], ["Nd", 0.3216, 0.2855, 0.8972], ["O", 0.6671, 0.1608, 0.955], ["O", 0.724, 0.2371, 0.4373], ["O", 0.3915, 0.0921, 0.6437], ["O", 0.7649, 0.711, 0.9752], ["O", 0.119, 0.9815, 0.6848], ["O", 0.7525, 0.9717, 0.5643], ["Nd", 0.6026, 0.4361, 0.8341], ["Nd", 0.1618, 0.9063, 0.9005], ["O", 0.0508, 0.0493, 0.5697], ["O", 0.7919, 0.9352, 0.6737], ["O", 0.627, 0.8887, 0.8511], ["O", 0.4661, 0.6298, 0.9766], ["O", 0.1854, 0.3822, 0.4678], ["Nd", 0.0187, 0.4708, 0.5169], ["O", 0.5234, 0.9621, 0.7571], ["Nd", 0.5293, 0.0594, 0.5807], ["Nd", 0.8793, 0.093, 0.6212], ["O", 0.2885, 0.3592, 0.6785], ["O", 0.0343, 0.6872, 0.8714], ["O", 0.1548, 0.7142, 0.7652], ["O", 0.0492, 0.8536, 0.9757], ["O", 0.9812, 0.9794, 0.4701], ["O", 0.0641, 0.7267, 0.5279], ["O", 0.5089, 0.204, 0.8554], ["Nd", 0.8533, 0.4257, 0.7395], ["O", 0.1737, 0.6725, 0.6654], ["O", 0.419, 0.5101, 0.8765], ["Nd", 0.588, 0.7313, 0.7616], ["O", 0.8572, 0.4407, 0.9753], ["O", 0.802, 0.5534, 0.512], ["O", 0.4857, 0.7083, 0.6992], ["O", 0.2978, 0.0739, 0.9474], ["O", 0.816, 0.3047, 0.8607], ["O", 0.1612, 0.4499, 0.5795], ["Nd", 0.0068, 0.5195, 0.6338], ["O", 0.3916, 0.4568, 0.4377], ["O", 0.8315, 0.6319, 0.5961], ["O", 0.3401, 0.8205, 0.9495], ["Nd", 0.6873, 0.4275, 0.5661], ["O", 0.6097, 0.2258, 0.5245], ["O", 0.5363, 0.3678, 0.9762], ["Nd", 0.8433, 0.7856, 0.8351], ["Nd", 0.1635, 0.9418, 0.5192], ["O", 0.7482, 0.562, 0.7887], ["O", 0.74, 0.9185, 0.4651], ["Nd", 0.8201, 0.1385, 0.51], ["O", 0.6519, 0.906, 0.9435], ["O", 0.9535, 0.6476, 0.4383], ["O", 0.2398, 0.2944, 0.975], ["O", 0.8608, 0.6099, 0.69], ["O", 0.4153, 0.3191, 0.5886], ["O", 0.8201, 0.8526, 0.7658], ["Nd", 0.7096, 0.0883, 0.8873], ["Nd", 0.1371, 0.2041, 0.7166], ["O", 0.5155, 0.8398, 0.4387], ["Nd", 0.9219, 0.4842, 0.8947], ["Nd", 0.5191, 0.3047, 0.6626], ["O", 0.5735, 0.5141, 0.6298]]}, "definitions": "The barrier for holes is the channel's valence edge less the insulator's, and that for electrons is the insulator's conduction edge less the channel's. By our own rule, the glass's valence edge passes over one filled level for every 20 anions, which in oxides usually puts it 0.2 to 0.7 eV under the highest, and with nitrogen can put it further. Its conduction edge passes over up to as many empty levels that are spread over fewer than ten atoms.", "notes_on_the_results": {"caveats": ["Half or more of this design's stacks partly crystallised, so its mean barriers aren't those of a wholly amorphous insulator."]}, "run_times": ["r²SCAN and HSE06 on the channel's crystal in our DFT code (8 atoms): 9 s on 16 vCPUs (AMD EPYC).", "melt, quench and vibrations of the glass with PET-MAD, 6 runs (95 atoms): 1,860 to 2,078 s each on 4 vCPUs (AMD EPYC).", "r²SCAN relaxation of the glass in our DFT code, 6 runs (95 atoms): 143 to 691 s each on 16 vCPUs (AMD EPYC, Intel Xeon).", "levels of the glass in our DFT code, once with HSE06 and twice with dielectric-dependent PBE0, 6 runs (95 atoms): 255 to 420 s each on 16 vCPUs (AMD EPYC, Intel Xeon).", "melt and quench of the insulator on the channel with PET-MAD, 10 runs (225 atoms): 916 to 1,256 s each on 16 vCPUs (AMD EPYC).", "r²SCAN relaxation of the stack in our DFT code, 10 runs (225 atoms): 116 to 442 s each on 16 vCPUs (AMD EPYC, Intel Xeon)."]}